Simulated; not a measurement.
{"formula": "LaY8", "space_group": "Fmm2", "property": "magnetic ground state among collinear orders", "method": {"name": "r²SCAN", "program": "dft", "known_error": "On metals with no moment on V to Ni or in an f shell in our tests, it told rightly whether a magnet has a net moment or is an antiferromagnet in 4 of 7, gave moments to 7 of 18 that have no magnetic order, and made weak magnets' moments several times too large. Its competing phases and elements may have used any of our builds. Put on one zero, their energies agreed within 0.13 meV per atom in nine of ten, but about one magnetic run in fifty ended in another state."}, "notes": ["The moments are spins alone, and a site's is that within a sphere whose radius is about 0.4 of its atom's shortest bond.", "A label such as Y1 counts that element's sites, in the structure's order.", "The polarisation is averaged over about 0.1 eV.", "r²SCAN can give a metal moments that are too large, or that the real one lacks, and can choose the wrong order."], "caution": "Some of these results are doubtful; see the notes after them.", "structure": {"cell": {"a": 5.295, "b": 15.775, "c": 14.778}, "sites": [["La", "4a", 0, 0, 0], ["Y", "4a", 0, 0, 0.3302], ["Y", "4a", 0, 0, 0.6631], ["Y", "8c", 0, 0.1653, 0.8299], ["Y", "8c", 0, 0.1678, 0.163], ["Y", "8c", 0, 0.1683, 0.5014]], "relaxed_in": "r²SCAN", "starting_structure": "a calculated one from the Alexandria database"}, "values": {"magnetic_order": "ferromagnetic", "kind_of_order_is_decided_in_this_method": true, "net_moment_μB_per_formula_unit": 2.05, "magnetisation_T": 0.077, "site_moments_μB": {"La": -0.07, "Y1": 0.61, "Y2": -0.08, "Y5": -0.12, "Y4": -0.1, "Y3": 0.58}, "spin_polarisation_at_fermi_level_percent": 43, "list_of_orders": [{"order": "spins opposed in all of the Y–Y pairs at 3.60 Å (0.3 μB on only half of the Y)", "energy_meV_per_magnetic_atom": -22}, {"order": "spins opposed in all of the La–Y pairs at 3.60 Å and none of the Y–Y pairs at 3.60 Å (0.3 μB on La and 0.3 μB on only half of the Y)", "energy_meV_per_magnetic_atom": 0}]}, "ground_state": {"method": "r²SCAN", "program": "dft", "energy_above_hull_meV_per_atom": 54}, "notes_on_the_results": {"notes": ["By their coarse meshes of k-points, the list's energies can be several meV off.", "The crystal's relaxation began in space group I4/mmm with 9 atoms in the primitive cell, and didn't keep that symmetry.", "This is the lowest state found from 18 collinear starts. The list's distances and energies, per magnetic atom, are from rougher runs with fewer k-points, on one structure from earlier in the search, far from the final one. With the two compared states relaxed and with the full k-points, the best other state (spins opposed in 7/9 of the Y–Y pairs at 3.60 Å) lies 44 meV per magnetic atom higher. The atoms that count as magnetic here are 3/8 of the Y.", "The best other state has relaxed into a structure that differs from the ground state's by a strain of up to 3.6% and shifts of up to 0.07 Å. A start with parallel spins that is relaxed from there reaches no clearly lower form."]}}